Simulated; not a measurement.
{"formula": "BaMg2Sb2", "space_group": "P-3m1", "property": "point defect", "of": {"defect": "K on Ba's site"}, "method": {"name": "r²SCAN+rVV10 supercell at one k-point, searched from several starting structures in PBEsol, corrected for its size, and set against HSE06's band edges", "program": "VASP 6.6.1, with our DFT code for the band edges and the permittivity, and pydefect 0.10.1 for the correction", "known_error": "Twenty-four acceptors' levels were 0.26 eV from measured ones on average, and mostly too deep; formation energies were 0.5 eV off for Schottky and Frenkel pairs, nearly all in halides, and a like calculation of neutral oxygen vacancies was 0.8 eV off."}, "notes": ["Charges from +1 to −1 were calculated, in a supercell of 50 atoms whose images lie 11.6 Å apart. There, at one mean-value k-point, away from Γ, VASP relaxed eight defect structures with PBEsol, and then, with r²SCAN+rVV10, the best at each charge that the defect held. A relaxation stops, often at its first step in the second functional, once it is predicted to gain under 4 meV more in the first or 8 meV in the second, and that gain is counted. One that runs out of steps may have up to 50 meV left. The size correction (after Kumagai and Oba) uses a static permittivity of 13.7 to 15.5 by axis.", "Only the nearest neighbours are listed, so longer bonds may be left out.", "The remaining notes are on the crystal's structure and ground state.", "Without spin–orbit coupling, a narrow gap in r²SCAN+rVV10 of a compound of Sb, Te, Hg or Tl can be too wide as well as too narrow.", "With spin–orbit coupling a gap in r²SCAN+rVV10 is usually too narrow, so it needn't be nearer the real one than the gap without."], "caution": "The crystal's structure or ground state is in some doubt; see the notes after the results.", "values": {"host_band_gap_eV": 1.36, "stable_charges": [0, -1], "transition_levels": [{"charges": "0/-1", "above_valence_band_eV": 0.03, "below_conduction_band_eV": 1.33, "kind": "shallow acceptor"}], "formation_energy_with_fermi_level_at_valence_band_top_eV": {"0": 0.51, "-1": 0.54}, "formation_energy_with_fermi_level_in_mid_gap_eV": -0.14, "growth_for_these_energies": {"favours_the_defect": "most", "chemical_potentials_from_elements_at_0_K_eV": {"K": -1.37, "Ba": -3.09}, "in_equilibrium_with": ["elemental Sb", "solid K₂Mg₅Sb₄ (structure by analogy)", "solid KMgSb from the Materials Project"]}}, "structure": {"cell": {"a": 4.773, "c": 8.145}, "sites": [["Ba", "1a", 0, 0, 0], ["Mg", "2d", "1/3", "2/3", 0.3764], ["Sb", "2d", "1/3", "2/3", 0.7316]], "relaxed_in": "r²SCAN+rVV10", "starting_structure": "a measured one from the Crystallography Open Database"}, "ground_state": {"method": "r²SCAN+rVV10", "program": "our DFT code", "energy_above_hull_meV_per_atom": 0, "magnetic_order": "none"}, "notes_on_the_results": {"notes": ["Aligned by the mean electrostatic potential, HSE06's valence-band top lies 0.17 eV below r²SCAN+rVV10's, and its conduction-band bottom 0.09 eV above r²SCAN+rVV10's, whose gap is 1.10 eV with the supercell's settings. These values leave out spin–orbit coupling, which narrows the ground state's gap by 0.21 eV. Unless it is said below, a deep level stays put while those edges move, so its depth changes by that edge's shift.", "The level (0/−1) is shallow: no deeper state of its hole was found by a search that began in PBEsol, and a hydrogen-like model with a calculated band mass of 0.44 free-electron masses binds it by roughly 0.029 eV.", "At a charge of −1, it has 6 Sb at 3.55 Å and 6 Mg at 4.10 Å, where Ba had 6 Sb at 3.52 Å and 6 Mg at 4.12 Å.", "With the Fermi level less than 0.82 eV below the conduction-band bottom its energy is below zero, so it would form until it had pushed the Fermi level back.", "The remaining notes are on the crystal's structure and ground state.", "Learned potentials relaxed some other structures of this formula and put them higher, and DFT didn't calculate them, so one may still be lower."]}, "run_times": {"this_property": ["Our DFT code, r²SCAN single point, 2 runs (5 atoms): 6 s (75 k-points) and 9 s (288 k-points) on 4 vCPUs.", "Our DFT code, r²SCAN single point with band energies, 3 runs (5 atoms, 75 k-points): from 7 s (bands at 18 k-points) to 12 s (bands at 68 k-points) on 4 vCPUs (AMD EPYC), summing to 30 s.", "Our DFT code, HSE06 single point with band energies (5 atoms, 144 k-points, bands at 2 k-points): 50 s on 16 vCPUs (AMD EPYC).", "Our DFT code, r²SCAN single point with band energies (5 atoms, 144 k-points, bands at 4 k-points): 7 s on 4 vCPUs (AMD EPYC).", "Our DFT code, r²SCAN DFPT Γ-point phonons, permittivity and Born charges with their ground state (5 atoms, 144 k-points, 405-point k-mesh for the density and further k-points of its own for the field's response): 33 s on 16 vCPUs (AMD EPYC).", "pydefect, finite-size charge corrections, 7 runs: 2 to 3 s each on 4 vCPUs, summing to 16 s.", "Its runs, timed or not, include those on the perfect crystal, and any on an element, but not those behind its hull of competing phases."]}}